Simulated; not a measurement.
{"material": "Hf0.5Zr0.5O2 with S on 1.56% of the anion sites, stress-free", "series": ["Fluorite oxides with 1 S on anion sites, in a cell of 32 formula units, stress-free: the host changes", "Hf0.5Zr0.5O2 with n S on anion sites, in a cell of 32 formula units, stress-free: the number n changes"], "method": "Plane-wave PAW DFT in our DFT code, with static nuclei, in a neutral periodic cell of 32 formula units, Hf16Zr16O63S. Structures were searched with the learned potential PET-MAD, which also proposed the steps, and relaxed on r²SCAN+rVV10's forces at the k-point (¼, ¼, ¼). Values in r²SCAN, PBEsol and LDA are each relaxed again in that functional, on its own lattice, and HSE06's are single points on the r²SCAN+rVV10 structures. Energies, gaps and charges are taken on four k-points that include Γ, after a search for lower electronic states, which also tries spin in the main method, and in the others if the gap is narrow. A gap is between the last filled and the first empty level there, a defect's included. The smooth cutoff is centred at 570 eV, or 510 eV in HSE06. The cell's edges are free and its angles held, but for the monoclinic phase's own. The polar phase's long axis is a, its polar and spacer layers alternate along b, and its polar axis is c. Space groups are those of the pure oxides. Each phase was tested for a plateau by relaxing its atoms further, towards 0.001 eV/Å, and then its cell if they moved, and any fall of over 0.5 meV per formula unit was kept. The cations are in one fixed quasi-random arrangement. Coordinations are Hoppe's effective ones, with their weighted bond lengths. PET-MAD tried each compensating vacancy or guest anion on each site in turn, separately in each stress-free phase. The search for the tetragonal phase leans against forms in which Hf and Zr lose their eighth bond, and of two searches for a sevenfold phase, one that keeps it whole is preferred to one that half collapses. Two cells' levels are lined up by the mean electrostatic potential at their O atoms. There is no vibrational, surface or interface energy.", "known_errors": ["The checks against measurements give mean differences, for r²SCAN+rVV10 unless another method is named. Our marks were set beforehand. A value's is in brackets, and changes between compositions or stresses have to be within 50% of their size, with 80% going the right way.", "The polar phase's lattice constants, against measured ones of HfO2 with Ce, Y or Zr and of ZrO2: 0.6% off on 16 values (mark 1%). This met our marks.", "The HSE06 gap, against a film of Hf0.5Zr0.5O2: 6% too high on 1 value (mark 10%). This met our marks.", "The tetragonal phase's energy over the monoclinic's at 0 K, against the heats of that change in hot HfO2 and ZrO2: 28% too high on 2 values (mark 30%); the change is 98% off. This missed our marks.", "Whether the dopants with which one lab found a high remanent polarisation (Y, La, Sr, Ba, Nd, Sm and Er) favour polar over monoclinic HfO2, at 6.25%, more than those with a low one (Al, Ga, In, Mg, Co and Ni): 42 of 42 pairs go the right way. This met our marks. The order within either group wasn't tested.", "Which way HfO2's phases move with more Y, Sr, Ba, Mg or Ce, against experiment: 5 of 6 go the right way. This met our marks. The wrong one is Mg's.", "Other dopants weren't checked, nor the effects of vacancies or strain.", "VASP's r²SCAN+rVV10 differs by 6% on 23 energies (of 36 meV per formula unit on average).", "In undoped crystals, on 33 energies (of 47 meV per formula unit on average), the differences from the RPA are 6% for r²SCAN+rVV10, 33% for r²SCAN, 13% for PBEsol, 35% for LDA and 50% for HSE06.", "A doped cell's stress-free phases are searched twice, the second time harder. So a lower form may remain.", "Another quasi-random arrangement of the dopants changed 84 energies between phases by 24% on average, and 28 meV per formula unit at most."], "doubts": ["Some of these results are doubtful; see the notes after them."], "energy_over_the_polar_phase_meV_per_formula_unit": {"monoclinic (P2₁/c)": {"r²SCAN+rVV10": -42.3, "r²SCAN": -56.2, "PBEsol": -57.1, "LDA": -47.0, "HSE06": -64.5, "methods_agree_on_the_sign": "yes"}, "antipolar orthorhombic (Pbca)": {"r²SCAN+rVV10": -18.5, "r²SCAN": -15.1, "PBEsol": -15.8, "LDA": -17.6, "HSE06": -13.1, "methods_agree_on_the_sign": "yes"}, "tetragonal (P4₂/nmc)": {"r²SCAN+rVV10": 59.1, "PBEsol": 54.2, "LDA": 54.5, "HSE06": 52.5, "methods_agree_on_the_sign": "yes among these, but there is no value in r²SCAN"}, "non-polar orthorhombic (Pbcn)": {"r²SCAN+rVV10": 68.6, "r²SCAN": 27.5, "PBEsol": 67.8, "HSE06": 2.6, "methods_agree_on_the_sign": "yes among these, but there is no value in LDA"}}, "lowest_of_these": {"r²SCAN+rVV10": "monoclinic", "r²SCAN": "monoclinic", "PBEsol": "monoclinic", "LDA": "monoclinic", "HSE06": "monoclinic"}, "changes": {"from": "Hf0.5Zr0.5O2, stress-free", "the monoclinic (P2₁/c) phase's energy over the polar phase's, in meV per formula unit": {"r²SCAN+rVV10": -3.4, "r²SCAN": -0.5, "PBEsol": -0.7, "LDA": -2.8, "HSE06": 1.1, "methods_agree_on_the_sign": "too close to tell"}, "the antipolar orthorhombic (Pbca) phase's energy over the polar phase's, in meV per formula unit": {"r²SCAN+rVV10": -1.7, "r²SCAN": -2.1, "PBEsol": -1.8, "LDA": -1.7, "HSE06": -2.6, "methods_agree_on_the_sign": "too close to tell"}, "the tetragonal (P4₂/nmc) phase's energy over the polar phase's, in meV per formula unit": {"r²SCAN+rVV10": 5.2, "PBEsol": 3.7, "LDA": 15.3, "HSE06": -1.7, "methods_agree_on_the_sign": "too close to tell among these, but there is no value in r²SCAN"}, "the non-polar orthorhombic (Pbcn) phase's energy over the polar phase's, in meV per formula unit": {"r²SCAN+rVV10": -19.7, "r²SCAN": -19.0, "PBEsol": -17.7, "HSE06": -16.9, "methods_agree_on_the_sign": "yes among these, but there is no value in LDA"}, "the polar phase's gap, in eV": {"r²SCAN+rVV10": -0.82, "r²SCAN": -0.82, "PBEsol": -0.76, "LDA": -0.82, "HSE06": -1.02, "methods_agree_on_the_sign": "yes"}, "the polar phase's last filled and first empty levels, in eV": {"HSE06": [0.93, -0.08]}}, "phases": {"polar orthorhombic (Pca2₁)": {"search": "PET-MAD relaxed 91 starts, of which 91 kept this phase, and r²SCAN+rVV10 refined 12.", "r²SCAN+rVV10": {"a_b_c_A": [5.267, 5.059, 5.07], "volume_per_cation_site_A3": 33.77, "by_element": {"Hf": {"coordination": 6.7, "bond_A": 2.136, "bader_charge_e": 2.72}, "Zr": {"coordination": 6.7, "bond_A": 2.152, "bader_charge_e": 2.69}, "O": {"coordination": 3.4, "bond_A": 2.141, "bader_charge_e": -1.35}, "S": {"coordination": 3.3, "bond_A": 2.439, "bader_charge_e": -1.14}}, "mean_anion_shifts_from_fluorite_A": {"tetragonal_along_a": 0.36, "polar_along_c": 0.303, "antipolar_along_c": 0.301}, "rms_shift_from_the_pure_phase_A": 0.09}, "r²SCAN": {"a_b_c_A": [5.283, 5.07, 5.087]}, "PBEsol": {"a_b_c_A": [5.258, 5.053, 5.062]}, "LDA": {"a_b_c_A": [5.214, 5.016, 5.019]}, "gap_eV": {"r²SCAN+rVV10": 3.76, "r²SCAN": 3.76, "PBEsol": 3.27, "LDA": 3.23, "HSE06": 4.7}, "lowest_sites_found": [{"what": "S", "bonded_sites": ["Hf", "Hf", "Zr"]}]}, "monoclinic (P2₁/c)": {"search": "PET-MAD relaxed 91 starts, of which 90 kept this phase, and r²SCAN+rVV10 refined 18.", "r²SCAN+rVV10": {"a_b_c_A": [5.243, 5.115, 5.242], "angles_deg": [90.0, 90.0, 98.9], "volume_per_cation_site_A3": 34.71, "by_element": {"Hf": {"coordination": 6.7, "bond_A": 2.132, "bader_charge_e": 2.71}, "Zr": {"coordination": 6.7, "bond_A": 2.147, "bader_charge_e": 2.68}, "O": {"coordination": 3.4, "bond_A": 2.138, "bader_charge_e": -1.35}, "S": {"coordination": 3.3, "bond_A": 2.469, "bader_charge_e": -1.16}}}, "r²SCAN": {"a_b_c_A": [5.282, 5.14, 5.24], "angles_deg": [90.0, 90.0, 99.2]}, "PBEsol": {"a_b_c_A": [5.251, 5.115, 5.23], "angles_deg": [90.0, 90.0, 99.3]}, "LDA": {"a_b_c_A": [5.196, 5.07, 5.196], "angles_deg": [90.0, 90.0, 99.2]}, "gap_eV": {"r²SCAN+rVV10": 3.6, "r²SCAN": 3.59, "PBEsol": 3.05, "LDA": 2.99, "HSE06": 4.52}, "last_filled_and_first_empty_levels'_shifts_from_the_polar_phase_eV": {"HSE06": [-0.02, -0.2]}, "lowest_sites_found": [{"what": "S", "bonded_sites": ["Hf", "Hf", "Zr"]}]}, "antipolar orthorhombic (Pbca)": {"search": "PET-MAD relaxed 91 starts, of which 91 kept this phase, and r²SCAN+rVV10 refined 13.", "r²SCAN+rVV10": {"a_b_c_A": [5.257, 5.032, 5.074], "volume_per_cation_site_A3": 33.56, "by_element": {"Hf": {"coordination": 6.8, "bond_A": 2.138, "bader_charge_e": 2.72}, "Zr": {"coordination": 6.8, "bond_A": 2.154, "bader_charge_e": 2.69}, "O": {"coordination": 3.4, "bond_A": 2.143, "bader_charge_e": -1.35}, "S": {"coordination": 3.3, "bond_A": 2.443, "bader_charge_e": -1.14}}}, "r²SCAN": {"a_b_c_A": [5.267, 5.045, 5.09]}, "PBEsol": {"a_b_c_A": [5.251, 5.025, 5.067]}, "LDA": {"a_b_c_A": [5.211, 4.986, 5.023]}, "gap_eV": {"r²SCAN+rVV10": 3.69, "r²SCAN": 3.68, "PBEsol": 3.18, "LDA": 3.13, "HSE06": 4.62}, "last_filled_and_first_empty_levels'_shifts_from_the_polar_phase_eV": {"HSE06": [-0.05, -0.13]}, "lowest_sites_found": [{"what": "S", "bonded_sites": ["Hf", "Hf", "Zr"]}]}, "tetragonal (P4₂/nmc)": {"search": "PET-MAD relaxed 139 starts, of which 65 kept this phase, and r²SCAN+rVV10 refined 18.", "r²SCAN+rVV10": {"a_b_c_A": [5.241, 5.093, 5.095], "volume_per_cation_site_A3": 34.0, "by_element": {"Hf": {"coordination": 6.4, "bond_A": 2.132, "bader_charge_e": 2.73}, "Zr": {"coordination": 6.2, "bond_A": 2.139, "bader_charge_e": 2.68}, "O": {"coordination": 3.2, "bond_A": 2.135, "bader_charge_e": -1.36}, "S": {"coordination": 3.9, "bond_A": 2.494, "bader_charge_e": -1.17}}, "rms_shift_from_the_pure_phase_A": 0.2, "share_of_Hf_and_Zr_with_eight_bonds_of_those_that_vacancies_allow": 0.78}, "PBEsol": {"a_b_c_A": [5.23, 5.09, 5.099]}, "LDA": {"a_b_c_A": [5.157, 5.047, 5.049]}, "gap_eV": {"r²SCAN+rVV10": 4.08, "PBEsol": 3.41, "LDA": 3.48, "HSE06": 5.05}, "last_filled_and_first_empty_levels'_shifts_from_the_polar_phase_eV": {"HSE06": [-0.23, 0.13]}, "lowest_sites_found": [{"what": "S", "bonded_sites": ["Hf", "Hf", "Zr", "Zr"]}]}, "non-polar orthorhombic (Pbcn)": {"search": "PET-MAD relaxed 91 starts, of which 91 kept this phase, and r²SCAN+rVV10 refined 14.", "r²SCAN+rVV10": {"a_b_c_A": [5.684, 4.98, 5.211], "volume_per_cation_site_A3": 36.87, "by_element": {"Hf": {"coordination": 5.8, "bond_A": 2.082, "bader_charge_e": 2.73}, "Zr": {"coordination": 5.7, "bond_A": 2.102, "bader_charge_e": 2.69}, "O": {"coordination": 2.9, "bond_A": 2.09, "bader_charge_e": -1.36}, "S": {"coordination": 3.8, "bond_A": 2.509, "bader_charge_e": -1.18}}}, "r²SCAN": {"a_b_c_A": [5.734, 4.971, 5.237]}, "PBEsol": {"a_b_c_A": [5.691, 4.971, 5.206]}, "gap_eV": {"r²SCAN+rVV10": 4.26, "r²SCAN": 4.2, "PBEsol": 3.72, "HSE06": 5.2}, "last_filled_and_first_empty_levels'_shifts_from_the_polar_phase_eV": {"HSE06": [-0.37, 0.13]}, "lowest_sites_found": [{"what": "S", "bonded_sites": ["Hf", "Zr", "Zr"]}]}}, "r²SCAN+rVV10_structure_of_the_polar_phase": {"cell_A": [[10.534, 0.0, 0.0], [0.0, 10.118, 0.0], [0.0, 0.0, 10.14]], "fractional_positions": {"Hf": "0.0158 0.0043 0.0067; 0.0153 0.0078 0.4987; 0.9725 0.2108 0.7588; 0.0136 0.5182 0.4860; 0.9824 0.7402 0.2438; 0.2627 0.2453 0.5026; 0.2676 0.7442 0.4984; 0.4830 0.2433 0.2527; 0.4832 0.2420 0.7512; 0.5190 0.5090 0.0015; 0.5168 0.5094 0.4999; 0.4841 0.7415 0.2508; 0.7280 0.0054 0.7493; 0.7638 0.2406 0.0039; 0.7642 0.2423 0.5017; 0.7674 0.7400 0.9977", "Zr": "0.9832 0.2438 0.2510; 0.0180 0.5047 0.9909; 0.9857 0.7390 0.7475; 0.2347 0.0103 0.2524; 0.2340 0.0079 0.7511; 0.2657 0.2433 0.0028; 0.2341 0.5103 0.2470; 0.2523 0.5195 0.7528; 0.2661 0.7441 0.0020; 0.5155 0.0098 0.0019; 0.5130 0.0131 0.4987; 0.4897 0.7441 0.7517; 0.7350 0.0085 0.2515; 0.7337 0.5084 0.2482; 0.7354 0.5047 0.7479; 0.7645 0.7441 0.4989", "O": "0.1335 0.1443 0.1281; 0.1150 0.1463 0.3785; 0.1279 0.1456 0.6278; 0.1130 0.1404 0.8798; 0.0635 0.4134 0.1838; 0.1800 0.4131 0.4321; 0.1945 0.4189 0.9456; 0.1309 0.6455 0.1228; 0.1180 0.6517 0.3697; 0.1372 0.6485 0.6191; 0.1255 0.6537 0.8740; 0.0663 0.9104 0.1837; 0.1840 0.9136 0.4355; 0.0630 0.9125 0.6829; 0.1853 0.9141 0.9363; 0.3845 0.1076 0.1277; 0.3644 0.1107 0.3771; 0.3799 0.1091 0.6261; 0.3655 0.1093 0.8756; 0.3161 0.3389 0.1854; 0.4313 0.3420 0.4329; 0.3154 0.3431 0.6811; 0.4358 0.3421 0.9304; 0.3849 0.6065 0.1265; 0.3666 0.6066 0.3764; 0.3884 0.6115 0.6246; 0.3756 0.6098 0.8800; 0.3162 0.8401 0.1850; 0.4341 0.8420 0.4296; 0.3159 0.8401 0.6817; 0.4334 0.8434 0.9307; 0.6329 0.1448 0.1278; 0.6157 0.1486 0.3763; 0.6287 0.1455 0.6256; 0.6156 0.1446 0.8758; 0.5642 0.4112 0.1821; 0.6826 0.4122 0.4348; 0.5627 0.4124 0.6824; 0.6855 0.4105 0.9345; 0.6335 0.6459 0.1247; 0.6155 0.6454 0.3750; 0.6342 0.6438 0.6250; 0.6198 0.6425 0.8755; 0.5662 0.9102 0.1830; 0.6830 0.9147 0.4332; 0.5639 0.9127 0.6794; 0.6809 0.9065 0.9284; 0.8833 0.1043 0.1279; 0.8663 0.1084 0.3782; 0.8755 0.0943 0.6243; 0.8603 0.0949 0.8807; 0.8110 0.3367 0.1854; 0.9295 0.3451 0.4326; 0.8057 0.3254 0.6882; 0.9336 0.3261 0.9462; 0.8831 0.6036 0.1198; 0.8669 0.6095 0.3686; 0.8806 0.6104 0.6154; 0.8666 0.6063 0.8717; 0.8158 0.8393 0.1784; 0.9333 0.8418 0.4273; 0.8137 0.8380 0.6843; 0.9358 0.8369 0.9344", "S": "0.0443 0.4262 0.7124"}}, "notes_on_the_results": {"doubts": ["Of the Hf and Zr that could have eight bonds in the tetragonal cell, fewer keep them in PBEsol (50%) than in r²SCAN+rVV10 (78%). So that cell has distorted there, and part of the difference between the functionals is one of structure.", "In r²SCAN, the tetragonal phase relaxed to a structure nearer to the polar phase. It ended 0.09 Å rms from the pure polar phase, with 0 atoms over 0.7 Å from its sites, and 2% of the way to the antipolar phase.", "In LDA, the Pbcn phase relaxed to a structure nearer to the polar phase. It ended 0.09 Å rms from the pure polar phase, with 0 atoms over 0.7 Å from its sites, and 3% of the way to the antipolar phase."]}, "run_times": ["one phase's search with PET-MAD, and its r²SCAN+rVV10 relaxations in our DFT code, 10 runs (96 atoms): 413 to 2,884 s each on 8 vCPUs (AMD EPYC, AMD EPYC 9755, Intel Xeon).", "tighter r²SCAN+rVV10 relaxations of the phases in our DFT code, 5 runs (96 atoms): 53 to 95 s each on 8 vCPUs (AMD EPYC 9755).", "r²SCAN+rVV10 single points in our DFT code, with a search for lower electronic states and Bader charges (96 atoms): 2,435 s on 8 vCPUs (AMD EPYC 9755).", "the phases, bands and saddle relaxed again in r²SCAN, in our DFT code, with steps from PET-MAD (96 atoms): 2,162 s on 8 vCPUs (AMD EPYC 9755).", "tighter r²SCAN relaxations of the phases in our DFT code (96 atoms): 320 s on 8 vCPUs (AMD EPYC 9755).", "r²SCAN single points in our DFT code, with a search for lower electronic states (96 atoms): 857 s on 8 vCPUs (AMD EPYC 9755).", "the phases, bands and saddle relaxed again in PBEsol, in our DFT code, with steps from PET-MAD (96 atoms): 1,604 s on 8 vCPUs (AMD EPYC 9755).", "tighter PBEsol relaxations of the phases in our DFT code (96 atoms): 401 s on 8 vCPUs (AMD EPYC 9755).", "PBEsol single points in our DFT code, with a search for lower electronic states (96 atoms): 243 s on 8 vCPUs (AMD EPYC 9755).", "the phases, bands and saddle relaxed again in LDA, in our DFT code, with steps from PET-MAD (96 atoms): 2,341 s on 8 vCPUs (AMD EPYC 9755).", "tighter LDA relaxations of the phases in our DFT code (96 atoms): 190 s on 8 vCPUs (AMD EPYC 9755).", "LDA single points in our DFT code, with a search for lower electronic states (96 atoms): 226 s on 8 vCPUs (AMD EPYC 9755).", "HSE06 single points in our DFT code, with a search for lower electronic states, 2 runs (96 atoms): 75 to 87 s each on one H100.", "r²SCAN+rVV10 single points in our DFT code, with a search for lower electronic states (96 atoms): 185 s on 8 vCPUs (AMD EPYC 9755)."]}